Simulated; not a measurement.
{"formula": "SrBPO5", "space_group": "P3_121", "property": "relaxed structure and formation energy", "method": {"name": "r²SCAN", "program": "dft", "known_error": "On oxides and halides in our tests, it missed measured formation enthalpies by 0.07 eV per atom and volumes by 1% on average. Its competing phases and elements may have used any of our builds. Put on one zero, their energies agreed within 0.13 meV per atom in nine of ten, but about one magnetic run in fifty ended in another state."}, "notes": ["A learned potential took the relaxation's first steps, and DFT finished it. No distortion of lower symmetry was looked for, except any that an order of spins or orbitals brings, so the crystal may be unstable against one.", "The hull is built from a list of measured and predicted phases of these elements, in the same method. Most of those were relaxed by a learned potential and then loosely by DFT, which in a few left the potential's cell as it was.", "A label such as O1 counts that element's sites, in the structure's order.", "Our list of phases has no other structure of this formula, so none was compared.", "The gap in r²SCAN is typically 20 to 30% too narrow, by our tests."], "values": {"formation_energy_eV_per_atom": -2.907, "energy_above_hull_meV_per_atom": 0, "cohesive_energy_eV_per_atom": 6.1, "band_gap_eV": 6.28, "gap_is_direct": true, "least_direct_gap_eV": 6.28, "density_g_per_cm3": 3.75, "volume_Å3_per_atom": 11.6, "magnetic_order": "none", "dimensions_of_bonding": 3, "is_polar": false, "nearest_neighbours_Å": {"B–O": 1.43, "P–O": 1.5, "Sr–O": 2.48}, "neighbours": {"Sr": "10 O at 2.48 to 2.84 Å", "B": "4 O (2 at 1.43 and 2 at 1.52 Å)", "P": "4 O (2 at 1.50 and 2 at 1.58 Å)", "O1": "2 B at 1.43 Å (127° apart) and 2 Sr at 2.80 Å", "O2": "1 P at 1.50 Å and 2 Sr at 2.48 and 2.69 Å", "O3": "1 B at 1.52 Å, 1 P at 1.58 Å (B–O–P 125°) and 2 Sr at 2.74 and 2.84 Å"}, "lowest_mixture_of_other_formulas": [{"formula": "Sr2P2O7", "space_group": "Pnma", "share_of_atoms": 0.55, "formation_energy_eV_per_atom": -3.023, "structure_is_from": "the Materials Project"}, {"formula": "SrB4O7", "space_group": "Pmn2_1", "share_of_atoms": 0.3, "formation_energy_eV_per_atom": -2.823, "structure_is_from": "the Materials Project"}, {"formula": "BPO4", "space_group": "I-4", "share_of_atoms": 0.15, "formation_energy_eV_per_atom": -2.48, "structure_is_from": "the Materials Project"}], "energy_above_that_mixture_meV_per_atom": -25}, "measured": ["Measured at an unlisted temperature: a = 6.849 Å and c = 6.816 Å (Angewandte Chemie (German Edition) 106, 791, 1994; COD 1511291). The relaxed volume is 0.5% larger. In the measured cell, the relaxed fractional coordinates put every atom within 0.11 Å of its measured place. One P atom's 4 nearest O in the measured crystal lie at a mean of 1.47 Å, and in the relaxed one the same atoms lie at a mean of 1.54 Å. Either the calculation or the measurement may be at fault, since published coordinates are often much less sure than the cell.", "The measured first step of the 4f–5d absorption, at the band's low-energy edge, of dilute Eu²⁺ in this crystal is 3.49 eV (assessed by Dorenbos, Journal of Materials Chemistry C, 2023).", "The measured Stokes shift of dilute Eu²⁺ in this crystal is 0.29 eV (assessed by Dorenbos, Journal of Materials Chemistry C, 2023).", "The measured 5d–4f emission of dilute Eu²⁺ in this crystal is 3.2 eV, from absorption less the Stokes shift (assessed by Dorenbos, Journal of Materials Chemistry C, 2023).", "Measured: density 3.699 g/cm³ (trigonal, X-ray density).", "Measured: volume 11.75 Å³/atom (diffraction).", "Measured: volume 11.54 Å³/atom (diffraction)."], "structure": {"cell": {"a": 6.864, "c": 6.823}, "sites": [["Sr", "3a", 0.3936, 0, "1/3"], ["B", "3a", 0.9013, 0, "1/3"], ["P", "3b", 0.4047, 0, "5/6"], ["O", "3b", 0.9557, 0, "5/6"], ["O", "6c", 0.1381, 0.5869, 0.3119], ["O", "6c", 0.1498, 0.3373, 0.0387]], "relaxed_in": "r²SCAN", "before_relaxation": {"source": "a measured one from the Crystallography Open Database", "space_group": "P3_121", "cell": {"a": 6.849, "c": 6.816}, "sites": [["Sr", "3a", 0.394, 0, "1/3"], ["B", "3a", 0.892, 0, "1/3"], ["P", "3b", 0.402, 0, "5/6"], ["O", "3b", 0.949, 0, "5/6"], ["O", "6c", 0.137, 0.573, 0.3057], ["O", "6c", 0.143, 0.34, 0.0437]]}}, "notes_on_the_results": {"notes": ["Through its 10 O, Sr shares edges with 4 Sr, 4 B and 2 P, and corners with 2 Sr and 4 P. Through its 4 O, B shares edges with 4 Sr, and corners with 2 B (B–O–B 127°) and 2 P. Through its 4 O, P shares edges with 2 Sr, and corners with 4 Sr and 2 B.", "The formation energy is relative to fcc Sr (ferromagnetic in r²SCAN, unlike the real metal; the moments lower that metal by about 8 meV per Sr atom), α-rhombohedral B, black P (measured enthalpies usually start from red P or else from white P, which lies higher) and O₂ molecules.", "The relaxed crystal is itself among the listed phases, one from the Materials Project, and the Materials Project or the COD lists a sample in its space group.", "No moments survive from a start with parallel spins.", "The band gap is direct, at Γ."]}, "run_times": {"relaxation_and_ground_state": ["r²SCAN single point, 2 runs (24 atoms): 19 s (48 k-points, spin-polarised) and 24 s (144 k-points) on 4 vCPUs (AMD EPYC).", "r²SCAN relaxation (24 atoms, 48 k-points, 6 steps): 9 s on 16 vCPUs (AMD EPYC).", "r²SCAN single point with band energies (24 atoms, 48 k-points, bands at 39 k-points): 12 s on 16 vCPUs (AMD EPYC).", "r²SCAN single point with band energies (24 atoms, 48 k-points, bands at 9 k-points): 12 s on 4 vCPUs (AMD EPYC).", "Together these used 9.3 vCPU-minutes."]}}